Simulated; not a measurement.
{"formula": "Sr3Mg7Pt4", "space_group": "C2/m", "property": "relaxed structure and formation energy", "method": {"name": "r²SCAN", "program": "our DFT code", "known_error": "On alloys and other crystals with few anions or none in our tests, it missed measured formation enthalpies by 0.05 eV per atom and volumes by 1.5% on average. Its competing phases and elements may have used any of our builds. Put on one zero, their energies agreed within 0.13 meV per atom in nine of ten, but about one magnetic run in fifty ended in another state."}, "notes": ["A learned potential took the relaxation's first steps, and DFT finished it. No distortion of lower symmetry was looked for, except any that an order of spins or orbitals brings, so the crystal may be unstable against one.", "The values with spin–orbit coupling rest on a further run, with no atom moved. All the others leave it out. In our tests on six compounds, our DFT code and VASP differed by 0.01 eV per atom on average in the coupling's effect on the formation energy.", "The hull is built from a list of measured and predicted phases of these elements, in the same method. Most of those were relaxed by a learned potential and then loosely by DFT, which in a few left the potential's cell as it was.", "In our tests the cohesive energies of 22 transition metals missed by 0.4 eV per atom on average, and a compound carries its elements' errors in proportion.", "The states at the Fermi level are averaged over about 0.1 eV.", "A label such as Sr1 counts that element's sites, in the structure's order.", "The formation energy is relative to fcc Sr (ferromagnetic in r²SCAN, unlike the real metal; the moments lower that metal by about 8 meV per Sr atom), hcp Mg and fcc Pt.", "Our list of phases has no other structure of this formula, so none was compared."], "values": {"formation_energy_eV_per_atom": -0.669, "energy_above_hull_meV_per_atom": 34, "cohesive_energy_eV_per_atom": 3.53, "band_gap_eV": 0.0, "states_at_fermi_level_per_eV_per_atom": 0.43, "unenhanced_sommerfeld_coefficient_mJ_per_K2_per_mol_of_atoms": 1.0, "density_g_per_cm3": 6.3, "volume_Å3_per_atom": 22.83, "magnetic_order": "none", "formation_energy_with_spin_orbit_eV_per_atom": -0.641, "band_gap_with_spin_orbit_eV": 0.0, "states_at_fermi_level_with_spin_orbit_per_eV_per_atom": 0.43, "dimensions_of_bonding": 3, "is_polar": false, "nearest_neighbours_Å": {"Mg–Pt": 2.67, "Sr–Pt": 3.15}, "neighbours": {"Sr1": "6 Pt (2 at 3.32 and 4 at 3.42 Å) and 10 Mg (4 at 3.65, 2 at 3.69 and 4 at 3.71 Å)", "Sr2": "4 Pt (2 at 3.15 and 2 at 3.20 Å) and 10 Mg at 3.26 to 3.70 Å", "Mg1": "2 Pt at 2.75 Å (180° apart), 6 Mg (4 at 3.25 and 2 at 3.37 Å) and 4 Sr at 3.47 Å [distorted cuboctahedron]", "Mg2 and Mg4": "3 Pt at 2.67 to 2.76 Å, 5 Mg at 2.98 to 3.37 Å and 4 Sr at 3.31 to 3.70 Å", "Mg3": "4 Pt (2 at 2.80, 1 at 2.87 and 1 at 2.90 Å), 3 Mg (1 at 2.98 and 2 at 3.29 Å) and 5 Sr (2 at 3.26, 1 at 3.38 and 2 at 3.71 Å)", "Pt1": "6 Mg at 2.73 to 2.87 Å and 3 Sr (2 at 3.20 and 1 at 3.32 Å)", "Pt2": "5 Mg at 2.67 to 2.90 Å and 4 Sr (2 at 3.15 and 2 at 3.42 Å)"}, "lowest_mixture_of_other_formulas": [{"formula": "SrMgPt", "space_group": "P4/nmm", "share_of_atoms": 0.429, "formation_energy_eV_per_atom": -0.798, "structure_is_from": "OQMD"}, {"formula": "Mg3Pt", "space_group": "P6_3cm", "share_of_atoms": 0.286, "formation_energy_eV_per_atom": -0.62, "structure_is_from": "the Materials Project"}, {"formula": "SrMg2Pt", "space_group": "Cmcm", "share_of_atoms": 0.286, "formation_energy_eV_per_atom": -0.644, "structure_is_by_analogy": true}], "energy_above_that_mixture_meV_per_atom": 34}, "structure": {"cell": {"a": 16.804, "b": 4.397, "c": 10.589, "beta": 125.22}, "sites": [["Sr", "2a", 0, 0, 0], ["Sr", "4i", 0.3059, 0, 0.2923], ["Mg", "2c", 0, 0, 0.5], ["Mg", "4i", 0.1698, 0, 0.4257], ["Mg", "4i", 0.3156, 0, 0.9822], ["Mg", "4i", 0.4897, 0, 0.716], ["Pt", "4i", 0.1077, 0, 0.8175], ["Pt", "4i", 0.3345, 0, 0.7265]], "relaxed_in": "r²SCAN", "before_relaxation": {"source": "a calculated one from the Alexandria database", "space_group": "C2/m", "cell": {"a": 16.943, "b": 4.414, "c": 10.648, "beta": 125.32}, "sites": [["Sr", "2a", 0, 0, 0], ["Sr", "4i", 0.307, 0, 0.294], ["Mg", "2c", 0, 0, 0.5], ["Mg", "4i", 0.1701, 0, 0.426], ["Mg", "4i", 0.3158, 0, 0.9809], ["Mg", "4i", 0.4898, 0, 0.7162], ["Pt", "4i", 0.1087, 0, 0.8187], ["Pt", "4i", 0.3349, 0, 0.728]]}}, "notes_on_the_results": {"notes": ["The relaxed crystal is itself among the listed phases, one from Alexandria.", "No moments survive from a start with parallel spins."]}, "run_times": {"relaxation_and_ground_state": ["The learned potential PET-MAD, first guess at the structure, which DFT may not use (14 atoms): 12 s on 4 vCPUs (AMD EPYC).", "Our DFT code, r²SCAN single point, 2 runs (14 atoms): 13 s (120 k-points, light settings) and 35 s (36 k-points, spin-polarised) on 4 vCPUs (AMD EPYC).", "Our DFT code, r²SCAN single point, 2 runs (14 atoms): 13 s (288 k-points) and 14 s (120 k-points, spin-polarised, light settings) on 16 vCPUs (AMD EPYC).", "Our DFT code, r²SCAN relaxation, 2 runs (14 atoms): 14 s (288 k-points, 4 steps) and 17 s (135 k-points, 5 steps) on 16 vCPUs (AMD EPYC).", "Our DFT code, r²SCAN single point with band energies (14 atoms, 135 k-points, bands at 218 k-points): 26 s on 16 vCPUs (AMD EPYC).", "Our DFT code, r²SCAN single point with density of states (14 atoms, 81 k-points, 648-point k-mesh for the density of states): 12 s on 16 vCPUs (AMD EPYC).", "Our DFT code, r²SCAN+SOC single point with density of states (14 atoms, 81 k-points, 648-point k-mesh for the density of states): 61 s on 16 vCPUs (AMD EPYC).", "Together these used 46 vCPU-minutes."]}}